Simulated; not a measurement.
{"formula": "NaTlFe2Cl8", "space_group": "C2/m", "property": "refractive index and optical absorption", "method": {"name": "r²SCAN+U+rVV10 by independent particles, moved to HSE06's gap, without excitons, local fields, phonons or spin–orbit coupling", "program": "dft", "known_error": "We have no test on magnets, and in our tests on 54 other crystals with direct gaps over 1.2 eV, it missed the refractive index measured below the gap by 3% on average."}, "notes": ["In a magnet one shift for all transitions is crude, and those within an ion's own shell, which colour many such crystals, are missing. If p, d or f levels of Tl form a band edge, spin–orbit coupling mixes them, which can brighten a weak or forbidden transition, though not one that parity forbids.", "The onsets share the error of HSE06's gap. In our tests on 44 magnetic insulators of 3d metals, HSE06 missed the measured gap, mostly an edge of absorption, by 0.7 eV on average, and was usually too wide.", "The remaining notes are on the crystal's structure and ground state.", "In our tests on five chlorides and bromides, the gap in r²SCAN with a U was up to 1.5 eV too narrow.", "r²SCAN+U+rVV10 can choose the wrong magnetic order, or give one to a crystal that really has none."], "structure": {"cell": {"a": 10.137, "b": 7.298, "c": 9.294, "beta": 97.72}, "sites": [["Na", "2a", 0, 0, 0], ["Tl", "2c", 0, 0, 0.5], ["Fe", "4i", 0.4045, 0, 0.226], ["Cl", "4i", 0.2703, 0, 0.0202], ["Cl", "4i", 0.3132, 0, 0.4279], ["Cl", "8j", -0.033, 0.2525, 0.7727]], "relaxed_in": "r²SCAN+U+rVV10 (U = 2.5 eV on Fe)", "starting_structure": "a calculated one from the Alexandria database"}, "values": {"refractive_index_at_long_wavelengths": 1.81, "electronic_permittivity": 3.28, "refractive_index_at_589_nm": 1.88, "refractive_index_at_589_nm_by_polarisation": {"nearly perpendicular to the bc plane": 1.85, "along b": 1.88, "at 9° from c": 1.93}, "birefringence_at_long_wavelengths": 0.066, "birefringence_at_589_nm": 0.077, "abbe_number": 13, "onset_of_direct_absorption_at_1_per_μm_eV": 3.38, "onset_above_band_gap_eV": 0.05, "onset_of_direct_absorption_at_10_per_μm_eV": 3.53, "direct_absorption_at_589_nm_per_μm": 0, "efficiency_of_an_ideal_solar_cell_0.5_μm_thick_by_direct_absorption_percent": 1.7}, "ground_state": {"method": "r²SCAN+U+rVV10", "program": "dft", "energy_above_hull_meV_per_atom": 25, "magnetic_order": "antiferromagnetic"}, "notes_on_the_results": {"notes": ["Every transition is moved up by 0.77 eV, which makes the least direct gap 3.38 eV, as in HSE06. The band gap in HSE06 is 3.34 eV, and without phonons nothing is absorbed between the two.", "The transition across r²SCAN+U+rVV10's least direct gap is weak: its Kane energy 2|p|²/m is 0.05 eV, as a mean over polarisations. That is summed over the 2 transitions within about 0.03 eV of the lowest. No transition at that point up to 3.0 eV higher has a mean Kane energy of 1 eV.", "The polarisations' onsets lie close together: their spread, from where one reaches 1 per μm to where all do, is 0.03 eV.", "Up to 10 eV, the mean ε₂, smoothed by 0.1 eV, has peaks of 3.0 at 4.0 eV, 1.6 at 6.1 eV, 3.2 at 6.8 eV and 2.9 at 7.7 eV."]}, "run_times": {"this_property": ["HSE06 single point with band energies (24 atoms, 12 k-points, bands at 5 k-points, spin-polarised): 55 s on 32 vCPUs (Intel Xeon).", "r²SCAN+U+rVV10 single point with independent-particle optics (24 atoms, 64 k-points, 32-point k-mesh for the optics, 251 bands, k·p interpolation between the k-points, spin-polarised): 3.2 min on 16 vCPUs (Intel Xeon).", "r²SCAN+U+rVV10 single point with independent-particle optics (24 atoms, 64 k-points, 1 k-point for the optics, 71 empty bands, spin-polarised): 3.1 min on 16 vCPUs (Intel Xeon).", "Together these used 2.2 vCPU-hours."]}}